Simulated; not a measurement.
{"formula": "Y6Si2TeSe3", "space_group": "C2/m", "property": "relaxed structure and formation energy", "method": {"name": "r²SCAN+rVV10", "program": "dft"}, "notes": ["A learned potential took the relaxation's first steps, and DFT finished it. No distortion of lower symmetry was looked for, except any that an order of spins or orbitals brings, so the crystal may be unstable against one.", "The values with spin–orbit coupling rest on a further run, with no atom moved. All the others leave it out.", "The hull is built from a list of measured and predicted phases of these elements, in the same method. Most of those were relaxed by a learned potential and then loosely by DFT, which in a few left the potential's cell as it was.", "In our tests the cohesive energies of 22 transition metals missed by 0.4 eV per atom on average, and a compound carries its elements' errors in proportion.", "The states at the Fermi level are averaged over about 0.1 eV.", "A label such as Y1 counts that element's sites, in the structure's order.", "The formation energy is relative to hcp Y (ferromagnetic in r²SCAN+rVV10, unlike the real metal; the moments lower that metal by about 40 meV per Y atom), diamond Si, trigonal Te and trigonal Se.", "Our list of phases has no other structure of this formula, so none was compared."], "values": {"formation_energy_eV_per_atom": -1.661, "energy_above_hull_meV_per_atom": 35, "cohesive_energy_eV_per_atom": 5.52, "band_gap_eV": 0.0, "states_at_fermi_level_per_eV_per_atom": 0.29, "unenhanced_sommerfeld_coefficient_mJ_per_K2_per_mol_of_atoms": 0.68, "density_g_per_cm3": 5.24, "volume_Å3_per_atom": 25.19, "magnetic_order": "none", "formation_energy_with_spin_orbit_eV_per_atom": -1.659, "band_gap_with_spin_orbit_eV": 0.0, "states_at_fermi_level_with_spin_orbit_per_eV_per_atom": 0.29, "dimensions_of_bonding": 3, "is_polar": false, "nearest_neighbours_Å": {"Y–Si": 2.8, "Y–Se": 2.84, "Y–Te": 3.03}, "neighbours": {"Y1": "3 Si (1 at 2.85 and 2 at 2.87 Å) and 3 Se (1 at 2.99 and 2 at 3.02 Å)", "Y2": "2 Si at 2.83 Å, 3 Se (1 at 2.89 and 2 at 3.02 Å) and 1 Te at 3.05 Å", "Y3": "1 Si at 2.80 Å, 3 Se (2 at 2.84 and 1 at 3.00 Å) and 2 Te at 3.03 Å", "Si": "6 Y at 2.80 to 2.87 Å [octahedron, angles 87 to 94°]", "Te": "6 Y (4 at 3.03 and 2 at 3.05 Å) [TeY₆ octahedron, angles 85 to 95°]", "Se1": "6 Y (4 at 2.84 and 2 at 2.99 Å) [SeY₆ octahedron, angles 87 to 93°]", "Se2": "6 Y (1 at 2.89, 1 at 3.00 and 4 at 3.02 Å) [SeY₆ octahedron, angles 85 to 96°]"}, "shortest_distances_of_other_pairs_Å": {"Y–Y": 3.91}, "lowest_mixture_of_other_formulas": [{"formula": "Y3SiSe2", "space_group": "Immm", "share_of_atoms": 0.75, "formation_energy_eV_per_atom": -1.775, "structure_is_by_analogy": true}, {"formula": "Y3SiTe2", "space_group": "Fddd", "share_of_atoms": 0.25, "formation_energy_eV_per_atom": -1.46, "structure_is_by_analogy": true}], "energy_above_that_mixture_meV_per_atom": 35}, "structure": {"cell": {"a": 18.015, "b": 4.13, "c": 8.336, "beta": 102.86}, "sites": [["Y", "4i", 0.1703, 0, 0.5765], ["Y", "4i", 0.1733, 0, 0.1057], ["Y", "4i", 0.4919, 0, 0.7301], ["Si", "4i", 0.3327, 0, 0.6646], ["Te", "2a", 0, 0, 0], ["Se", "2c", 0, 0, 0.5], ["Se", "4i", 0.3377, 0, 0.1635]], "relaxed_in": "r²SCAN+rVV10", "before_relaxation": {"source": "a calculated one from the Alexandria database", "space_group": "C2/m", "cell": {"a": 18.107, "b": 4.149, "c": 8.385, "beta": 102.8}, "sites": [["Y", "4i", 0.1704, 0, 0.5763], ["Y", "4i", 0.1735, 0, 0.1071], ["Y", "4i", 0.4913, 0, 0.7291], ["Si", "4i", 0.3324, 0, 0.6639], ["Te", "2a", 0, 0, 0], ["Se", "2c", 0, 0, 0.5], ["Se", "4i", 0.3378, 0, 0.1634]]}}, "notes_on_the_results": {"notes": ["Through its 3 Se, Y1 shares edges with 3 Y, and corners with 9 Y (Y–Se–Y 85 to 180°). Through its 1 Te and 3 Se, Y2 shares edges with 5 Y, and corners with 10 Y (Y–Se/Te–Y 85 to 180°). Through its 2 Te and 3 Se, Y3 shares edges with 8 Y, and corners with 9 Y (Y–Se/Te–Y 85 to 180°). That count leaves out Si.", "No lower state came from starting with parallel spins."], "on_the_method": {"known_error": "On compounds with a large volume per atom in our tests, it missed measured formation enthalpies by 0.06 eV per atom and volumes by 1.7% on average. Its competing phases and elements may have used any of our builds. Put on one zero, their energies agreed within 0.13 meV per atom in nine of ten, but about one magnetic run in fifty ended in another state."}}, "run_times": {"relaxation_and_ground_state": ["The learned potential PET-MAD, first guess at the structure, which DFT may not use (12 atoms): 13 s on 4 vCPUs (Intel Xeon).", "r²SCAN+rVV10 single point (12 atoms, 36 k-points, spin-polarised): 19 s on 4 vCPUs (AMD EPYC).", "r²SCAN+rVV10 single point, 4 runs (12 atoms): from 8 s (120 k-points, light settings) to 12 s (288 k-points) on 16 vCPUs (AMD EPYC), summing to 42 s.", "r²SCAN+rVV10 relaxation (12 atoms, 144 k-points, 5 steps): 17 s on 16 vCPUs (AMD EPYC).", "r²SCAN+rVV10 single point with band energies (12 atoms, 160 k-points, bands at 225 k-points): 17 s on 16 vCPUs (AMD EPYC).", "r²SCAN+rVV10 single point with density of states (12 atoms, 80 k-points, 640-point k-mesh for the density of states): 18 s on 16 vCPUs (AMD EPYC).", "r²SCAN+rVV10+SOC single point with density of states (12 atoms, 80 k-points, 640-point k-mesh for the density of states): 62 s on 16 vCPUs (AMD EPYC).", "Together these used 44 vCPU-minutes."]}}